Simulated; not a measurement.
{"formula": "Hf2CoRhSb2", "space_group": "Pm", "property": "relaxed structure and formation energy", "method": {"name": "r²SCAN", "program": "dft", "known_error": "On compounds other than oxides and halides in our tests, it missed measured formation enthalpies by 0.06 eV per atom and volumes by 1.6% on average. Its competing phases and elements may have used any of our builds. Put on one zero, their energies agreed within 0.13 meV per atom in nine of ten, but about one magnetic run in fifty ended in another state."}, "notes": ["A learned potential took the relaxation's first steps, and DFT finished it. No distortion of lower symmetry was looked for, except any that an order of spins or orbitals brings, so the crystal may be unstable against one.", "The values with spin–orbit coupling rest on a further run, with no atom moved. All the others leave it out.", "The hull is built from a list of measured and predicted phases of these elements, in the same method. Most of those were relaxed by a learned potential and then loosely by DFT, which in a few left the potential's cell as it was.", "In our tests the cohesive energies of 22 transition metals missed by 0.4 eV per atom on average, and a compound carries its elements' errors in proportion.", "A label such as Hf1 counts that element's sites, in the structure's order.", "Our list of phases has no other structure of this formula, so none was compared.", "r²SCAN puts the magnetic metals Cr, Fe and Co too low in energy beside many of their compounds, so one that has been made can seem unstable, most of all where that element is among its competing phases. In our tests, the formation energies of CoSb, Co₂P, Zr₂Co, HfCo₂, FeGe, FeSi and Cr₃Si lay about 0.1 to 0.2 eV per atom above measured ones, but those of Pt's alloys with Cr or Fe (CrPt₃, FePt, FePt₃ and Fe₃Pt) lay about as far below."], "caution": "Some of these results are doubtful; see the notes after them.", "structure": {"cell": {"a": 7.542, "b": 4.346, "c": 14.427, "beta": 99.87}, "sites": [["Hf", "1a", 0, 0, 0], ["Hf", "1a", 0.2437, 0, 0.7507], ["Hf", "1a", 0.4927, 0, 0.5021], ["Hf", "1a", 0.7469, 0, 0.2442], ["Hf", "1b", 0.0043, 0.5, 0.5034], ["Hf", "1b", 0.2463, 0.5, 0.2444], ["Hf", "1b", 0.5009, 0.5, 0.0029], ["Hf", "1b", 0.7574, 0.5, 0.7548], ["Co", "1a", 0.186, 0, 0.565], ["Co", "1a", 0.6872, 0, 0.062], ["Co", "1a", 0.9397, 0, 0.8154], ["Co", "1b", 0.1864, 0.5, 0.0612], ["Rh", "1a", 0.4334, 0, 0.3096], ["Rh", "1b", 0.4369, 0.5, 0.8145], ["Rh", "1b", 0.6868, 0.5, 0.5657], ["Rh", "1b", 0.9363, 0.5, 0.3101], ["Sb", "1a", 0.1237, 0, 0.3797], ["Sb", "1a", 0.3715, 0, 0.1191], ["Sb", "1a", 0.633, 0, 0.8787], ["Sb", "1a", 0.8815, 0, 0.6297], ["Sb", "1b", 0.1202, 0.5, 0.8782], ["Sb", "1b", 0.3669, 0.5, 0.6253], ["Sb", "1b", 0.6241, 0.5, 0.3756], ["Sb", "1b", 0.8733, 0.5, 0.1193]], "relaxed_in": "r²SCAN", "before_relaxation": {"source": "a calculated one from the Open Quantum Materials Database", "space_group": "Pm", "cell": {"a": 7.577, "b": 4.366, "c": 14.498, "beta": 99.88}, "sites": [["Hf", "1a", 0, 0, 0], ["Hf", "1a", 0.2439, 0, 0.7507], ["Hf", "1a", 0.4938, 0, 0.502], ["Hf", "1a", 0.7477, 0, 0.2443], ["Hf", "1b", 0.0051, 0.5, 0.5032], ["Hf", "1b", 0.247, 0.5, 0.2444], ["Hf", "1b", 0.5007, 0.5, 0.0028], ["Hf", "1b", 0.7573, 0.5, 0.7546], ["Co", "1a", 0.1869, 0, 0.5648], ["Co", "1a", 0.6873, 0, 0.0621], ["Co", "1a", 0.9396, 0, 0.8151], ["Co", "1b", 0.1864, 0.5, 0.0612], ["Rh", "1a", 0.4344, 0, 0.3096], ["Rh", "1b", 0.4367, 0.5, 0.8144], ["Rh", "1b", 0.6876, 0.5, 0.5655], ["Rh", "1b", 0.9372, 0.5, 0.3102], ["Sb", "1a", 0.1248, 0, 0.3797], ["Sb", "1a", 0.3717, 0, 0.119], ["Sb", "1a", 0.633, 0, 0.8786], ["Sb", "1a", 0.8822, 0, 0.6296], ["Sb", "1b", 0.12, 0.5, 0.8781], ["Sb", "1b", 0.3676, 0.5, 0.6251], ["Sb", "1b", 0.6251, 0.5, 0.3756], ["Sb", "1b", 0.8734, 0.5, 0.1193]]}}, "values": {"formation_energy_eV_per_atom": -0.862, "energy_above_hull_meV_per_atom": 13, "cohesive_energy_eV_per_atom": 5.53, "band_gap_eV": 0.95, "gap_is_direct": false, "least_direct_gap_eV": 1.05, "density_g_per_cm3": 10.87, "volume_Å3_per_atom": 19.41, "magnetic_order": "none", "formation_energy_with_spin_orbit_eV_per_atom": -0.859, "band_gap_with_spin_orbit_eV": 0.94, "least_direct_gap_with_spin_orbit_eV": 1.03, "dimensions_of_bonding": 3, "is_polar": true, "nearest_neighbours_Å": {"Hf–Co": 2.59, "Co–Sb": 2.6, "Hf–Rh": 2.67, "Rh–Sb": 2.68}, "neighbours": {"Hf1": "4 Co (1 at 2.62 and 3 at 2.66 Å) and 6 Sb (1 at 3.01 and 5 at 3.03 Å)", "Hf2, Hf5 and Hf8": "2 Co at 2.62 to 2.64 Å, 2 Rh at 2.69 to 2.75 Å and 6 Sb at 2.98 to 3.21 Å", "Hf3, Hf4 and Hf6": "1 Co at 2.59 to 2.63 Å, 3 Rh at 2.67 to 2.74 Å and 6 Sb at 3.03 to 3.18 Å", "Hf7": "3 Co at 2.65 Å, 1 Rh at 2.68 Å and 6 Sb (3 at 3.01, 2 at 3.09 and 1 at 3.12 Å)", "Co1, Co2, Co3 and Co4": "4 Sb at 2.60 to 2.65 Å and 4 Hf at 2.59 to 2.66 Å", "Rh1, Rh2, Rh3 and Rh4": "4 Hf at 2.67 to 2.75 Å and 4 Sb at 2.68 to 2.71 Å", "Sb1": "1 Co at 2.63 Å, 3 Rh (2 at 2.69 and 1 at 2.70 Å) and 6 Hf (1 at 3.03, 2 at 3.04 and 3 at 3.16 Å)", "Sb2, Sb5 and Sb8": "3 Co at 2.60 to 2.65 Å, 1 Rh at 2.70 to 2.71 Å and 6 Hf at 3.00 to 3.12 Å", "Sb3, Sb4 and Sb6": "2 Co at 2.61 to 2.64 Å, 2 Rh at 2.69 to 2.70 Å and 6 Hf at 2.98 to 3.21 Å", "Sb7": "4 Rh (1 at 2.68, 2 at 2.69 and 1 at 2.70 Å) and 6 Hf (2 at 3.11, 3 at 3.13 and 1 at 3.14 Å)"}, "lowest_mixture_of_other_formulas": [{"formula": "HfCoSb", "space_group": "F-43m", "share_of_atoms": 0.5, "formation_energy_eV_per_atom": -0.693, "structure_is_from": "OQMD"}, {"formula": "HfRhSb", "space_group": "F-43m", "share_of_atoms": 0.5, "formation_energy_eV_per_atom": -1.057}], "energy_above_that_mixture_meV_per_atom": 13}, "notes_on_the_results": {"notes": ["The formation energy is relative to hcp Hf, ferromagnetic fcc Co (lower in r²SCAN than its usual form), fcc Rh and rhombohedral Sb.", "No moments survive from a start with parallel spins.", "The band gap is indirect, from Γ to the zone-boundary point k = (0.5, 0.5, −0.5). The least direct gap lies at Γ. Here k is in the reciprocal axes of the conventional cell.", "Without spin–orbit coupling, a narrow gap in r²SCAN of a compound of Sb, Te, Hg or Tl can be too wide as well as too narrow."]}, "run_times": {"relaxation_and_ground_state": ["The learned potential PET-OMat, first guess at the structure, which DFT may not use (24 atoms): 9 s on 4 vCPUs (AMD EPYC).", "r²SCAN single point, 2 runs (24 atoms): 29 s (24 k-points, spin-polarised) and 44 s (80 k-points) on 16 vCPUs (AMD EPYC).", "r²SCAN single point (24 atoms, 30 k-points): 38 s on 4 vCPUs (AMD EPYC).", "r²SCAN relaxation (24 atoms, 24 k-points, 4 steps): 20 s on 16 vCPUs (AMD EPYC).", "r²SCAN single point with band energies, 2 runs (24 atoms, 60 k-points): 31 s (bands at 10 k-points) and 69 s (bands at 92 k-points) on 16 vCPUs (AMD EPYC).", "r²SCAN+SOC single point with band energies (24 atoms, 30 k-points, bands at 11 k-points): 2.0 min on 16 vCPUs (AMD EPYC).", "Together these used 87 vCPU-minutes."]}}